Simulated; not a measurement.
{"formula": "CaHfIrO6", "space_group": "P-31c", "property": "relaxed structure and formation energy", "method": {"name": "r²SCAN", "program": "dft", "known_error": "On oxides and halides in our tests, it missed measured formation enthalpies by 0.07 eV per atom and volumes by 1% on average. Its competing phases and elements may have used any of our builds. Put on one zero, their energies agreed within 0.13 meV per atom in nine of ten, but about one magnetic run in fifty ended in another state."}, "notes": ["A learned potential took the relaxation's first steps, and DFT finished it. No distortion of lower symmetry was looked for, except any that an order of spins or orbitals brings, so the crystal may be unstable against one.", "The values with spin–orbit coupling rest on a further run, with no atom moved and the spins started along c. All the others leave it out.", "The hull is built from a list of measured and predicted phases of these elements, in the same method. Most of those were relaxed by a learned potential and then loosely by DFT, which in a few left the potential's cell as it was.", "In our tests the cohesive energies of 22 transition metals missed by 0.4 eV per atom on average, and a compound carries its elements' errors in proportion.", "The formation energy is relative to fcc Ca, hcp Hf, fcc Ir and O₂ molecules.", "Our list of phases has no other structure of this formula, so none was compared.", "Its gap is called direct or indirect in the zone of the magnetic cell, which is twice as large as the crystal's primitive cell and folds its bands.", "With spin–orbit coupling a gap in r²SCAN is usually too narrow, so it needn't be nearer the real one than the gap without.", "The magnetic orders were compared without spin–orbit coupling, which is strong on Ir, and can change which is lowest.", "r²SCAN can choose the wrong magnetic order, or give one to a crystal that really has none."], "caution": "Some of these results are doubtful; see the notes after them.", "values": {"formation_energy_eV_per_atom": -2.297, "energy_above_hull_meV_per_atom": 69, "cohesive_energy_eV_per_atom": 5.92, "band_gap_eV": 0.82, "gap_is_direct": false, "least_direct_gap_eV": 0.9, "density_g_per_cm3": 7.01, "volume_Å3_per_atom": 13.34, "magnetic_order": "antiferromagnetic", "net_moment_μB_per_formula_unit": 0.0, "formation_energy_with_spin_orbit_eV_per_atom": -2.305, "band_gap_with_spin_orbit_eV": 0.71, "dimensions_of_bonding": 3, "is_polar": false, "nearest_neighbours_Å": {"Ir–O": 1.93, "Hf–O": 2.08, "Ca–O": 2.38}, "neighbours": {"Ca": "6 O at 2.38 Å [CaO₆ octahedron]", "Hf": "6 O at 2.08 Å [HfO₆ octahedron, angles 77 to 96°]", "Ir": "6 O at 1.93 Å [IrO₆ octahedron, angles 84 to 92°]", "O": "1 Ir at 1.93 Å, 1 Hf at 2.08 Å (Ir–O–Hf 99°) and 1 Ca at 2.38 Å"}, "shortest_distances_of_other_pairs_Å": {"Hf–Ir": 3.06, "Ca–Hf": 3.93, "Ca–Ir": 3.93}, "lowest_mixture_of_other_formulas": [{"formula": "Ca2Ir2O7", "space_group": "Fd-3m", "share_of_atoms": 0.611, "formation_energy_eV_per_atom": -1.795, "structure_is_from": "Alexandria"}, {"formula": "HfO2", "space_group": "P2_1/c", "share_of_atoms": 0.333, "formation_energy_eV_per_atom": -3.802, "structure_is_from": "the Materials Project"}, {"formula": "O2", "space_group": "C2/m", "share_of_atoms": 0.056, "formation_energy_eV_per_atom": -0.028, "structure_is_from": "the Materials Project"}], "energy_above_that_mixture_meV_per_atom": 69}, "structure": {"cell": {"a": 5.295, "c": 9.89}, "sites": [["Ca", "2b", 0, 0, 0], ["Hf", "2c", "1/3", "2/3", 0.25], ["Ir", "2d", "2/3", "1/3", 0.25], ["O", "12i", 0.0209, 0.3739, 0.6412]], "relaxed_in": "r²SCAN", "before_relaxation": {"source": "a calculated one from the Alexandria database", "space_group": "P-31c", "cell": {"a": 5.329, "c": 10.085}, "sites": [["Ca", "2b", 0, 0, 0], ["Hf", "2c", "1/3", "2/3", 0.25], ["Ir", "2d", "2/3", "1/3", 0.25], ["O", "12i", 0.0181, 0.372, 0.6417]]}}, "notes_on_the_results": {"notes": ["Through its 6 O, Ca shares corners with 6 Hf and 6 Ir. Through its 6 O, Hf shares edges with 3 Ir, and corners with 6 Ca. Through its 6 O, Ir shares edges with 3 Hf, and corners with 6 Ca.", "The magnetic order is undecided, since the states that were compared may fill their orbitals differently.", "Its band edges weren't searched for again with spin–orbit coupling, so its gap with that may be too wide.", "Without a U, the gap in r²SCAN of a compound with moments on an open d shell can be several times too narrow."]}, "run_times": {"relaxation_and_ground_state": ["The learned potential PET-MAD, first guess at the structure, which DFT may not use (18 atoms): 11 s on 4 vCPUs (AMD EPYC).", "r²SCAN single point, 6 runs (18 atoms): from 8 s (75 k-points, light settings) to 19 s (96 k-points, spin-polarised, light settings) on 4 vCPUs (AMD EPYC), summing to 84 s.", "r²SCAN single point, 7 runs (spin-polarised): from 10 s (18 atoms, 196 k-points) to 29 s (36 atoms, 90 k-points) on 16 vCPUs (AMD EPYC), summing to 2.1 min.", "r²SCAN relaxation, 2 runs (spin-polarised): 7 s (18 atoms, 75 k-points, 6 steps) and 39 s (36 atoms, 54 k-points, 5 steps) on 16 vCPUs (AMD EPYC).", "r²SCAN single point with band energies, 4 runs (36 atoms, spin-polarised): from 22 s (24 k-points, bands at 12 k-points) to 77 s (90 k-points, bands at 94 k-points) on 16 vCPUs (AMD EPYC), summing to 2.8 min.", "r²SCAN+SOC single point with band energies (36 atoms, 24 k-points, bands at 12 k-points): 59 s on 16 vCPUs (AMD EPYC).", "Together these used 1.9 vCPU-hours."]}}